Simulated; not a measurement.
{"formula": "TaFe3Ni12", "space_group": "P4/mmm", "property": "altermagnetism and spin splitting", "method": {"name": "r²SCAN", "program": "dft", "known_error": "Its classing of a given order agreed with a second analysis for all 137 antiferromagnets in our tests, so it is as sure as the calculated order and structure."}, "notes": ["These values belong to the calculated collinear order, which may well not be the real one, and another order would have others.", "The values leave out spin–orbit coupling.", "The remaining notes are on the crystal's structure and ground state.", "r²SCAN puts the magnetic metals Cr, Fe and Co too low in energy beside many of their compounds, so one that has been made can seem unstable, most of all where that element is among its competing phases.", "r²SCAN can give a metal moments that are too large, or that the real one lacks, and can choose the wrong order."], "caution": "The crystal's structure or ground state is in some doubt; see the notes after the results.", "values": {"is_altermagnet": false, "largest_spin_moment_within_a_sphere_μB": 3.27}, "structure": {"cell": {"a": 3.552, "c": 14.147}, "sites": [["Ta", "1a", 0, 0, 0], ["Fe", "1b", 0, 0, 0.5], ["Fe", "2g", 0, 0, 0.2565], ["Ni", "1c", 0.5, 0.5, 0], ["Ni", "1d", 0.5, 0.5, 0.5], ["Ni", "2h", 0.5, 0.5, 0.2534], ["Ni", "4i", 0, 0.5, 0.1304], ["Ni", "4i", 0, 0.5, 0.3771]], "relaxed_in": "r²SCAN", "starting_structure": "a calculated one from the Alexandria database"}, "ground_state": {"method": "r²SCAN", "program": "dft", "energy_above_hull_meV_per_atom": 20, "magnetic_order": "antiferromagnetic", "kind_of_order_is_decided_in_this_method": false}, "notes_on_the_results": {"notes": ["In the calculated order, spins are parallel out to 7.10 Å, and opposed in all of the Ni3–Ni3 pairs at 7.17 Å and in all of the Fe2–Fe2 pairs at 7.26 Å. That leaves out the Ni atoms with smaller moments. An element's sites are numbered as they come in the structure. The real crystal's pattern can be another.", "It isn't an altermagnet, since a translation takes one spin's atoms to the other's, which makes the two spins' bands the same at every k-point. None of the orders that were searched is one.", "The remaining notes are on the crystal's structure and ground state.", "The magnetic order is undecided, since the lowest states are too close to rank with confidence."]}}